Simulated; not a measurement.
{"formula": "BaFe2Se3", "space_group": "Pc", "property": "sound speeds, the Debye temperature, and rough estimates of the thermal conductivity", "method": {"name": "Christoffel's equation for sound, starting from the crystal as relaxed in revPBE+D3", "program": "dft", "run_in": "revPBE+D3", "by_quantity": ["Debye temperature, longitudinal speed of sound, transverse speed of sound: revPBE+D3, from the elastic constants"], "in_general": "The elastic constants, from strained cells in the ground state's own method, give the speeds and the Debye temperature. Cahill's model gives the conductivity of a glass, and Slack's formula a rough one for the crystal, with no scattering calculated and the anharmonicity guessed from Poisson's ratio. In our test on 51 measured crystals, with r²SCAN's elastic constants, Slack's was typically off by a factor of 2.6, either way. The ground state's own program gives the stresses. Our own scripts fit the elastic constants to them, and apply the published formulas."}, "caution": "Some of these results are doubtful; see the notes after them.", "values": {"longitudinal_sound_speed_of_a_polycrystal_in_km/s": 3.42, "shear_sound_speed_of_a_polycrystal_in_km/s": 1.9, "Debye_mean_of_the_sound_speeds_in_km/s": 2.1, "highest_sound_speed_in_any_direction_in_km/s": 3.95, "lowest_sound_speed_in_any_direction_in_km/s": 1.54, "acoustic_impedance_of_a_polycrystal_in_MRayl": 19.7, "Debye_temperature_from_the_elastic_constants_in_K": 218, "least_lattice_thermal_conductivity_at_300_K_by_Cahill's_model_in_W/(m_K)": 0.47, "lattice_thermal_conductivity_at_300_K_by_Slack's_formula_in_W/(m_K)": 1.1}, "structure": {"cell": {"a": 5.335, "b": 11.678, "c": 10.456, "beta": 120.55}, "sites": [["Ba", "2a", 0, 0.0662, 0], ["Ba", "2a", 0.4599, 0.4334, 0.9602], ["Fe", "2a", 0.0965, 0.2454, 0.3364], ["Fe", "2a", 0.3868, 0.2553, 0.6265], ["Fe", "2a", 0.5741, 0.2461, 0.3348], ["Fe", "2a", 0.865, 0.2548, 0.6255], ["Se", "2a", 0.1636, 0.3601, 0.1655], ["Se", "2a", 0.2894, 0.1493, 0.7901], ["Se", "2a", 0.4886, 0.1094, 0.4888], ["Se", "2a", 0.711, 0.1134, 0.2108], ["Se", "2a", 0.7553, 0.3965, 0.7543], ["Se", "2a", 0.973, 0.3729, 0.4731]], "relaxed_in": "revPBE+D3", "starting_structure": "a measured one from the Crystallography Open Database"}, "notes_on_the_results": {"notes": ["Sound, from the elastic constants by the DFT code's revPBE+D3: in a polycrystal 3.42 km/s lengthwise and 1.90 in shear, from a bulk modulus of 39.6 GPa, a shear modulus of 20.7 GPa and a density of 5.75 g/cm³. Its acoustic impedance is 19.7 MRayl.", "The three waves' speeds in km/s are 3.94, 2.21 and 1.97 along a; 2.86, 1.97 and 1.90 along b; 3.62, 1.92 and 1.86 along c. Over all directions they range from 1.54 to 3.95.", "Debye temperature: 218 K, from a mean speed of 2.10 km/s, which is over the single crystal's directions and weights the slowest waves most.", "Cahill's model gives 0.47 W/(m K) at 300 K for the conductivity that its lattice would have as a glass, which is roughly the least that it could have.", "Slack's formula gives 1.1 W/(m K) at 300 K, for 24 atoms in the primitive cell and a Grüneisen parameter of 1.64, which is only guessed from Poisson's ratio, 0.28. No scattering of phonons was calculated.", "The constants are rough, as the k-mesh had to be coarser than usual to fit in the machine's memory."], "on_the_method": {"caveats": ["The constants are rough, as the k-mesh had to be coarser than usual to fit in the machine's memory."]}}, "run_times": {"this_calculation": ["revPBE+D3 relaxation in a fixed cell for the elastic constants, 5 runs (48 atoms, 4×4×4 k-mesh, spin-polarised): from 14 min (2 steps) to 1.8 h (9 steps) on 16 vCPUs, summing to 5.1 h.", "revPBE+D3 relaxation in a fixed cell for the elastic constants, 4 runs (48 atoms, 4×4×4 k-mesh, spin-polarised): from 13 min (5 steps) to 64 min (9 steps) on 32 vCPUs, summing to 2.6 h.", "revPBE+D3 single point for the elastic constants (48 atoms, 4×4×4 k-mesh, spin-polarised): 9.0 min on 16 vCPUs (AMD EPYC).", "Together these used 167 vCPU-hours."]}}